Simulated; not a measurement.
{"formula": "Ca3ScHf2As6", "space_group": "C2/m", "property": "plasma frequency and Fermi velocity", "method": {"name": "r²SCAN", "program": "The DFT code and BoltzTraP2 26.3.1", "known_error": "In our tests on 28 metals, its plasma frequencies missed the measured ones by 13% in the median and were mostly too high, most of all in the magnets Fe and FeSn, at 1.7 and 2.6 times the measured."}, "notes": ["BoltzTraP2 interpolated the bands from 222 irreducible k-points. The sums over the Fermi surface are at 300 K, without spin–orbit coupling. The plasma frequency is Drude's, unscreened. All electrons are taken to have one mean free path λ, which isn't calculated. Correlations that make electrons heavier are left out."], "structure": {"cell": {"a": 6.841, "b": 11.868, "c": 7.155, "beta": 108.63}, "sites": [["Ca", "2a", 0, 0, 0], ["Ca", "4g", 0, 0.3345, 0], ["Sc", "2d", 0, 0.5, 0.5], ["Hf", "4h", 0, 0.167, 0.5], ["As", "4i", 0.2373, 0, 0.7231], ["As", "8j", 0.2431, 0.3315, 0.7235]], "relaxed_in": "r²SCAN", "starting_structure": "a calculated one from the Alexandria database"}, "values": {"plasma_frequency_eV": 2.73, "rms_fermi_velocity_1e5_m_per_s": 5.63, "resistivity_times_mean_free_path_1e-16_ohm_m2": 38.9, "lowest_plasma_frequency_eV": 2.11, "highest_plasma_frequency_eV": 3.0, "resistivity_times_mean_free_path_along_best_axis_1e-16_ohm_m2": 31.9, "resistivity_times_mean_free_path_along_worst_axis_1e-16_ohm_m2": 69.2}, "ground_state": {"method": "r²SCAN", "program": "dft", "energy_above_hull_meV_per_atom": 15, "magnetic_order": "none"}, "notes_on_the_results": {"notes": ["The plasma frequency is 3.00 eV along a, 2.99 along b and 2.11 normal to the ab plane, with a root mean square of 2.73. On their own k-mesh, these sums have 0.21 states per eV and atom at the Fermi level.", "The resistivity times λ is 31.9 × 10⁻¹⁶ Ω m² along b, 31.9 along a and 69.2 normal to the ab plane, with a harmonic mean of 38.9."]}, "run_times": {"this_property": ["r²SCAN single point with band energies, 3 runs (12 atoms, 180 k-points): from 20 s (bands at 88 k-points) to 30 s (bands at 320 k-points) on 16 vCPUs (AMD EPYC), summing to 75 s.", "BoltzTraP2, band interpolation and Boltzmann transport, 2 runs (12 atoms, 3 bands): 4 s (88 irreducible k-points) and 5 s (222 irreducible k-points) on 4 vCPUs (AMD EPYC).", "Together these used 21 vCPU-minutes."]}}